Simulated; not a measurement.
{"formula": "ZnCN2", "space_group": "I-42d", "property": "point defect", "of": {"defect": "N on Zn's site"}, "method": {"name": "DD-RSH-CAM supercell at one k-point, with the atoms relaxed from where r²SCAN left them after a search in PBEsol, and corrected for its size, with r²SCAN's changes of energy in a larger supercell of 160 atoms", "program": "VASP 6.6.1, with our DFT code for the band gap and the permittivities, and pydefect 0.10.1 for the correction", "known_error": "This sort of defect wasn't checked systematically, but donors' levels deeper than 0.1 eV were 0.4 eV from measured ones on average, and anion vacancies' 0.2 eV; those tests had no larger supercell and no relaxation in the hybrid."}, "notes": ["Charges from +3 to −1 were calculated, in a supercell of 64 atoms whose images lie 10.3 Å apart. There, at one mean-value k-point, away from Γ, VASP relaxed 19 defect structures with PBEsol, and then, with r²SCAN, the best at each charge that the defect held. A relaxation stops, often at its first step in the second functional, once it is predicted to gain under 4 meV more in the first or 8 meV in the second, and that gain is counted. One that runs out of steps may have up to 50 meV left. The size correction (after Kumagai and Oba) uses a static permittivity of 5.7 to 8.7 by axis.", "Only the nearest neighbours are listed, so longer bonds may be left out.", "The remaining notes are on the crystal's structure and ground state.", "The gap in r²SCAN is typically 20 to 30% too narrow, by our tests."], "caution": "Some of these results are doubtful; see the notes after them.", "values": {"host_band_gap_eV": 6.3, "stable_charges": null, "transition_levels": [{"charges": "+3/+2", "above_valence_band_eV": 0.21, "below_conduction_band_eV": 6.09}, {"charges": "+2/+1", "above_valence_band_eV": 0.87, "below_conduction_band_eV": 5.43}, {"charges": "+1/0", "above_valence_band_eV": 1.98, "below_conduction_band_eV": 4.33}, {"charges": "0/-1", "above_valence_band_eV": 2.13, "below_conduction_band_eV": 4.18}], "capture_of_a_carrier": {"charge_before": 0, "captures": "electron", "zero_phonon_line_eV": 4.18, "relaxation_energy_eV": 0.71, "mean_phonon_energy_meV": 56, "huang_rhys_factor": null, "classical_barrier_to_nonradiative_capture_eV": 4.2, "emission_peak_if_radiative_eV": 3.46, "emission_width_at_300_K_eV": 0.53}}, "structure": {"cell": {"a": 8.786, "c": 5.411}, "sites": [["Zn", "8d", 0.0464, 0.25, 0.125], ["C", "8d", 0.5685, 0.25, 0.125], ["N", "16e", 0.0723, 0.6912, 0.4202]], "relaxed_in": "r²SCAN", "starting_structure": "a measured one from the Crystallography Open Database"}, "ground_state": {"method": "r²SCAN", "program": "our DFT code", "energy_above_hull_meV_per_atom": 0, "magnetic_order": "none"}, "notes_on_the_results": {"notes": ["VASP then relaxed the perfect cell and six of the defect's structures in DD-RSH-CAM, on the same lattice. The perfect cell's atoms moved by up to 0.02 Å, which gained 0.32 eV, and the defect's structures were given the same moves beforehand. The valence-band top is the perfect cell's highest level, moved by r²SCAN's step from its k-point to the true top. The gap of 6.30 eV is DD-RSH-CAM's by our DFT code on r²SCAN's structure, plus the 0.03 eV by which relaxing widened it at the cell's k-point. DD-RSH-CAM's share of exact exchange falls from 100% at short range to 29% at long range, which is the inverse of the crystal's electronic permittivity, and is half way between at 0.4 Å.", "The study in r²SCAN has these doubts. A separate search, for the crystal's doping limits, found this defect lower in the first supercell, with a formation energy at the valence-band top of 16.39 eV at a charge of −3. So which charges are stable isn't settled, nor is any level or energy that this undercuts. The hybrid started only from its structures, so a level beside a charge of −3 isn't settled here either.", "With r²SCAN, VASP also relaxed the states that are stable or nearly so in a larger supercell, of 160 atoms whose images lie 13.6 Å apart, and corrected them likewise. That changed their energies by −0.01 eV at +2, +0.05 eV at +1, −0.01 eV at 0 and +0.06 eV at −1. DD-RSH-CAM wasn't run in that cell, and its energies at those charges are given the same changes.", "As the Fermi level rises through the gap, the defect's charge seems to go from +3 to +2, then +1, then 0, then −1. (+3/+2) lies 0.21 eV above the valence-band top and 6.09 eV below the conduction-band bottom. (+2/+1) lies 0.87 eV above the valence-band top and 5.43 eV below the conduction-band bottom. (+1/0) lies 1.98 eV above the valence-band top and 4.33 eV below the conduction-band bottom. (0/−1) lies 2.13 eV above the valence-band top and 4.18 eV below the conduction-band bottom.", "Counting from the valence-band top, the study from r²SCAN's energies, in HSE06's gap of 4.9 eV, has (+1/0) unsettled at 0.54 eV; (0/−1) at 1.63 eV. That puts (0/−1) 3.27 eV below HSE06's conduction-band bottom. That study's energy at a charge of 0 isn't plain r²SCAN's, whose self-interaction tends to spread a carrier. The trapped hole's energy is taken from its orbital, as calculated in the same structure without that carrier.", "At a charge of +3, it has 3 N at 1.28 to 1.33 Å, where Zn had 4 N at 1.98 to 2.03 Å (of which 1 N is now 2.88 Å away), and lies 0.8 Å off the site, and 2 Zn atoms have moved 0.8 to 0.9 Å away from the defect's site. At a charge of +2, with one unpaired electron and 76% of the atoms' spin on two N, it has 3 N at 1.38 to 1.44 Å, where Zn had 4 N at 1.98 to 2.03 Å (of which 1 N is now 2.85 Å away), and lies 0.5 Å off the site, and 2 N atoms have moved 0.7 to 0.8 Å off their sites. At a charge of +1, it has 2 N at 1.28 Å, where Zn had 4 N at 1.98 to 2.03 Å (of which 2 N are now 2.67 to 3.08 Å away), and lies 0.8 Å off the site, and one N atom has moved 1.2 Å off its site. At a charge of 0, with one unpaired electron and 79% of the atoms' spin on two N, it has 1 N at 1.10 Å, where Zn had 4 N at 1.98 to 2.03 Å (of which 3 N are now 2.75 to 3.30 Å away), and lies 1.1 Å off the site, and 2 N atoms have moved 0.9 to 1.1 Å off their sites. At a charge of −1, it has 1 N at 1.10 Å, where Zn had 4 N at 1.98 to 2.03 Å (of which 3 N are now 2.76 to 3.33 Å away), and lies 1.1 Å off the site, and 2 N atoms have moved 0.9 to 1.1 Å off their sites.", "The defect's own relaxation in DD-RSH-CAM gained 0.73 eV at +3, 0.30 eV at +2, 0.19 eV at +1, 0.47 eV at 0 and 0.14 eV at −1. With self-interaction taken out, the study in r²SCAN traps a hole 1.63 eV from the valence-band top, at a charge of 0. Methods can differ by half an eV or more on such a carrier, even on one structure.", "At a charge of 0 the defect can capture an electron from the conduction-band bottom, which frees 4.18 eV. The atoms then move, by 4.4 amu^½ Å in mass-weighted distance, and give 0.71 eV to phonons, so the emission peaks at 3.46 eV. Of that relaxation, 0.21 eV is the correction for the cell's size, mostly for the ions' polarisation beyond it. The motion and its forces are only those within the cell. By the forces that set off that motion, the phonons' mean energy is 56 meV, and so the Huang–Rhys factor is 13. That makes the band 0.47 eV wide at half its height in the cold, and 0.53 eV at 300 K. The two states' parabolas cross 4.2 eV up, which is the classical barrier to capture without light. Any error in DD-RSH-CAM's gap passes into these energies. Stiff modes rule the phonons' mean energy, and far softer ones the atoms' motion, so that Huang–Rhys factor can't be trusted. This hybrid's light wasn't checked against measurement.", "That near the valence-band top, and at so high a charge, (+3/+2) may not lie in the gap at all, given the error of the correction for the cell's size.", "The charge 0 is stable by only 0.07 eV, which is within this method's error, so it may not be stable at all.", "The remaining notes are on the crystal's structure and ground state.", "Learned potentials relaxed some other structures of this formula and put them higher, and DFT didn't calculate them, so one may still be lower."]}, "run_times": {"this_property": ["Our DFT code, r²SCAN DFPT permittivity and Born charges with their ground state (16 atoms, 45 k-points, further k-points of its own for the field's response): 9 s on 16 vCPUs (AMD EPYC).", "Our DFT code, RPA@r²SCAN dielectric matrix at one q-point with its ground state (16 atoms, 3 k-points, 871 empty bands, 150 eV screening cutoff): 20 s on 16 vCPUs (AMD EPYC).", "Our DFT code, DD-RSH-CAM single point (16 atoms, 45 k-points): 41 s on 16 vCPUs (AMD EPYC).", "Our DFT code, DD-RSH-CAM's screened stand-in single point with band energies (16 atoms, 45 k-points, bands at 4 k-points): 75 s on 16 vCPUs (AMD EPYC).", "Our DFT code, r²SCAN single point (16 atoms, 45 k-points): 4 s on 4 vCPUs (AMD EPYC).", "Our DFT code, HSE06 single point with band energies (16 atoms, 45 k-points, bands at 4 k-points): 52 s on 16 vCPUs (AMD EPYC).", "Our DFT code, r²SCAN single point with band energies (16 atoms, 6×6×6 k-mesh, bands at 4 k-points): 13 s on 4 vCPUs (AMD EPYC).", "Our DFT code, r²SCAN DFPT Γ-point phonons, permittivity and Born charges with their ground state (16 atoms, 45 k-points, further k-points of its own for the field's response): 22 s on 16 vCPUs (AMD EPYC).", "pydefect, finite-size charge corrections, 38 runs: 2 to 3 s each on 4 vCPUs, summing to 87 s.", "Its runs, timed or not, include those on the perfect crystal, and the semilocal search for the defect's structures."]}}